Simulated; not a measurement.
{"formula": "KTlZnCl6", "space_group": "P312", "property": "effective masses", "method": {"name": "r²SCAN+rVV10 without spin–orbit coupling or phonons, as the bare bands' conductivity masses, averaged over each edge's carriers at 300 K", "program": "The DFT code and BoltzTraP2 26.3.1", "known_error": "We have no test on bands as narrow as its holes', whose masses depend strongly on the functional, and whose real carriers often hop as small polarons, while in our tests the electrons' masses of 12 semiconductors were 8% off HSE06's."}, "notes": ["A carrier's mass is the harmonic mean over directions.", "The distance to the next band is the least at one k-point, among the states within 0.1 eV of the edge.", "Values are capped at 50 mₑ. A heavier mass is only rough, and the interpolation's noise can make it far too light.", "Coordinates of k are in the reciprocal axes of the conventional cell.", "The remaining notes are on the crystal's structure and ground state.", "The gap of a halide in r²SCAN+rVV10 is typically 25 to 35% too narrow, by our tests."], "values": {"electron_mass_mₑ": 1.0, "electron_masses_by_direction_mₑ": {"in the ab plane": 1.0, "along c": 1.1}, "electron_density_of_states_mass_mₑ": 0.94, "effective_density_of_conduction_states_at_300_K_per_cm3": 2.3e+19, "conduction_bottom_at": "Γ", "distance_to_the_next_conduction_band_eV": 2.67, "hole_mass_mₑ": 5.1, "hole_masses_by_direction_mₑ": {"in the ab plane": 3.5, "along c": "over 50"}, "hole_density_of_states_mass_mₑ": 17, "effective_density_of_valence_states_at_300_K_per_cm3": 1.8e+21, "valence_top_at": "near k = (0.1, 0.1, 0.38)", "distance_to_the_next_valence_band_eV": 0.0}, "structure": {"cell": {"a": 6.542, "c": 6.71}, "sites": [["K", "1a", 0, 0, 0], ["Tl", "1d", "1/3", "2/3", 0.5], ["Zn", "1f", "2/3", "1/3", 0.5], ["Cl", "6l", 0.3775, 0.0162, 0.7162]], "relaxed_in": "r²SCAN+rVV10", "starting_structure": "a calculated one from the Alexandria database"}, "ground_state": {"method": "r²SCAN+rVV10", "program": "dft", "energy_above_hull_meV_per_atom": 14, "magnetic_order": "none"}, "notes_on_the_results": {"notes": ["Holes, whose edge lies at a point near k = (0.1, 0.1, 0.38): 3.51 mₑ in the ab plane and 75 along c, with a harmonic mean of 5.15. Their density-of-states mass, with all bands and valleys, is 17.1 mₑ. At the edge's own wavevector, the next band lies 0.10 eV lower. Among the states within 0.1 eV of the edge, that vertical distance falls to zero."]}, "run_times": {"this_property": ["r²SCAN+rVV10 single point with band energies, 2 runs (9 atoms, 4×4×4 k-mesh): 16 s (bands at 40 k-points) and 18 s (bands at 1 k-point) on 4 vCPUs (Intel Xeon).", "r²SCAN+rVV10 single point with band energies, 4 runs (9 atoms, 4×4×4 k-mesh): from 11 s (bands at 237 k-points) to 20 s (bands at 320 k-points) on 16 vCPUs (Intel Xeon), summing to 60 s.", "BoltzTraP2, band interpolation and Boltzmann transport (9 atoms, 8 bands, 498 irreducible k-points): 7 s on 4 vCPUs (AMD EPYC).", "Together these used 19 vCPU-minutes."]}}